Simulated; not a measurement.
{"formula": "Ba3YIn2O6", "space_group": "P-3m1", "property": "Bader charges", "method": {"name": "r²SCAN, with Bader's analysis of the density", "program": "our DFT code", "known_error": "In our tests on over 100 crystals, our DFT code's and VASP's mean charges of an element differed by 0.01 e in the median, and by about 0.3 e at most, in perchlorates, where our DFT code's match a calculation with all the electrons."}, "notes": ["A Bader charge is not an oxidation state: in a salt it's usually smaller, and in an alloy it also counts how the atoms share the space.", "Our own script averages the atoms' charges, and gives any maximum of the density on a bond between two like atoms of a non-metal or metalloid to those atoms.", "Electrons between the atoms, as in an electride, count as an atom's unless the density has a maximum there."], "values": {"mean_charges_e": {"Ba": 1.52, "Y": 2.18, "In": 0.85, "O": -1.4}, "mean_basin_volumes_Å3": {"Ba": 25.3, "Y": 11.7, "In": 26.2, "O": 15.3}}, "structure": {"cell": {"a": 6.134, "c": 7.119}, "sites": [["Ba", "1a", 0, 0, 0], ["Ba", "2d", "1/3", "2/3", 0.3765], ["Y", "1b", 0, 0, 0.5], ["In", "2d", "1/3", "2/3", 0.8499], ["O", "6i", 0.1683, 0.8317, 0.6873]], "relaxed_in": "r²SCAN", "starting_structure": "a calculated one from the Alexandria database"}, "ground_state": {"method": "r²SCAN", "program": "our DFT code", "energy_above_hull_meV_per_atom": 57, "magnetic_order": "none"}, "notes_on_the_results": {"notes": ["The remaining notes are on the crystal's structure and ground state.", "The ground state's Fermi level lies about 1.0 eV below a gap of about 1.2 eV, with 1 hole between them for every 12 atoms."]}, "run_times": {"this_property": ["Our DFT code, r²SCAN single point with Bader charges (12 atoms, 448 k-points): 26 s on 4 vCPUs (AMD EPYC)."]}}